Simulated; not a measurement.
{"formula": "Rb3Cu8Se6", "space_group": "C2/m", "property": "plasma frequency and Fermi velocity", "method": {"name": "r²SCAN", "program": "The DFT code and BoltzTraP2 26.3.1", "known_error": "In our tests on 28 metals, its plasma frequencies missed the measured ones by 13% in the median and were mostly too high, most of all in the magnets Fe and FeSn, at 1.7 and 2.6 times the measured."}, "notes": ["BoltzTraP2 interpolated the bands from 421 irreducible k-points. The sums over the Fermi surface are at 300 K, without spin–orbit coupling. The plasma frequency is Drude's, unscreened. All electrons are taken to have one mean free path λ, which isn't calculated. Correlations that make electrons heavier are left out."], "values": {"plasma_frequency_eV": 1.48, "rms_fermi_velocity_1e5_m_per_s": 2.34, "resistivity_times_mean_free_path_1e-16_ohm_m2": 55.1, "lowest_plasma_frequency_eV": 0.45, "highest_plasma_frequency_eV": 2.14, "resistivity_times_mean_free_path_along_best_axis_1e-16_ohm_m2": 28.9, "resistivity_times_mean_free_path_along_worst_axis_1e-16_ohm_m2": 483}, "structure": {"cell": {"a": 18.469, "b": 3.989, "c": 10.248, "beta": 106.89}, "sites": [["Rb", "2a", 0, 0, 0], ["Rb", "4i", 0.1903, 0, 0.303], ["Cu", "4i", 0.0181, 0, 0.6357], ["Cu", "4i", 0.1975, 0, 0.9109], ["Cu", "4i", 0.3954, 0, 0.2177], ["Cu", "4i", 0.4232, 0, 0.4677], ["Se", "4i", 0.1531, 0, 0.6501], ["Se", "4i", 0.3383, 0, 0.9795], ["Se", "4i", 0.4642, 0, 0.7082]], "relaxed_in": "r²SCAN", "starting_structure": "a measured one from the Crystallography Open Database"}, "ground_state": {"method": "r²SCAN", "program": "dft", "energy_above_hull_meV_per_atom": 17, "magnetic_order": "none"}, "notes_on_the_results": {"notes": ["The plasma frequency is 2.14 eV along b, 1.36 at 25° from [101] and 0.45 at 8° from [10−1], with a root mean square of 1.48. On their own k-mesh, these sums have 0.33 states per eV and atom at the Fermi level.", "The resistivity times λ is 28.9 × 10⁻¹⁶ Ω m² along b, 56.4 at 25° from [101] and 483 at 8° from [10−1], with a harmonic mean of 55.1."]}, "run_times": {"this_property": ["r²SCAN single point with band energies, 5 runs (17 atoms, 144 k-points): from 23 s (bands at 64 k-points) to 60 s (bands at 320 k-points) on 16 vCPUs (AMD EPYC), summing to 3.7 min.", "BoltzTraP2, band interpolation and Boltzmann transport, 3 runs (17 atoms, 6 bands): from 2 s (64 irreducible k-points) to 3 s (421 irreducible k-points) on 4 vCPUs (Intel Xeon), summing to 7 s.", "Together these used 60 vCPU-minutes."]}}